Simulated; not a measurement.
{"formula": "K3Cr2P3S12", "space_group": "P2_1/c", "property": "relaxed structure and ground state", "method": {"name": "rVV10", "program": "VASP 6.6.1", "in_general": "The crystal is relaxed with density functional theory in VASP, a plane-wave PAW code, using rVV10, a nonlocal van der Waals functional, with spin. DFT starts from a learned potential's guess (PET-MAD or PET-OMat) where that lies near the starting structure, and from the starting structure too where the guess goes far. A few collinear magnetic orders are tried wherever a moment survives, and the relaxation keeps the starting symmetry unless such an order lowers it. All this is at 0 K, for perfectly ordered crystals, without zero-point energy, spin–orbit coupling or a Hubbard U. VASP gives the energies, forces and stresses, and our own optimiser moves the atoms and the cell, with the stress corrected for the finite cutoff.", "caveats": ["This functional's exchange is a GGA's, which makes a magnetic insulator's gap far too narrow, or closes it. In our test rev-vdW-DF2 gave NiCl₂ 1.0 eV, where HSE06 gave 4.2."]}, "notes": ["This functional's exchange is a GGA's, which makes a magnetic insulator's gap far too narrow, or closes it. In our test rev-vdW-DF2 gave NiCl₂ 1.0 eV, where HSE06 gave 4.2."], "values": {"volume_Å3_per_atom": 25.58, "density_g_per_cm3": 2.27, "formation_energy_eV_per_atom": -0.729, "band_gap_eV": 1.64, "least_direct_gap_eV": 1.64, "magnetic_order": "antiferromagnetic", "net_spin_moment_μB_per_formula_unit": 0.0, "largest_atomic_spin_moment_μB": 2.56}, "structure": {"cell": {"a": 9.684, "b": 11.862, "c": 19.428, "beta": 113.54}, "sites": [["K", "4e", 0.1929, 0.1346, 0.1963], ["K", "4e", 0.2876, 0.084, 0.5512], ["K", "4e", 0.3039, 0.0757, 0.8864], ["Cr", "4e", 0.233, 0.7257, 0.7862], ["Cr", "4e", 0.2196, 0.7206, 0.6003], ["P", "4e", 0.0387, 0.1747, 0.3556], ["P", "4e", 0.24, 0.7482, 0.4454], ["P", "4e", 0.4858, 0.6203, 0.7427], ["S", "4e", 0.0517, 0.6564, 0.6623], ["S", "4e", 0.0505, 0.6193, 0.0696], ["S", "4e", 0.0764, 0.6079, 0.2506], ["S", "4e", 0.1062, 0.6468, 0.8605], ["S", "4e", 0.1121, 0.6316, 0.4752], ["S", "4e", 0.2626, 0.1658, 0.3917], ["S", "4e", 0.2898, 0.1096, 0.7154], ["S", "4e", 0.3881, 0.6812, 0.4028], ["S", "4e", 0.377, 0.5531, 0.635], ["S", "4e", 0.366, 0.6767, 0.0471], ["S", "4e", 0.3968, 0.7114, 0.2244], ["S", "4e", 0.3877, 0.557, 0.8123]], "relaxed_in": "rVV10", "starting_structure": "a measured one from the Crystallography Open Database", "before_relaxation": {"space_group": "P2_1/c", "cell": {"a": 9.733, "b": 12.061, "c": 19.311, "beta": 112.65}, "sites": [["K", "4e", 0.2, 0.1284, 0.203], ["K", "4e", 0.279, 0.0841, 0.551], ["K", "4e", 0.29, 0.1001, 0.886], ["Cr", "4e", 0.218, 0.7272, 0.781], ["Cr", "4e", 0.2227, 0.7207, 0.6046], ["P", "4e", 0.027, 0.1618, 0.354], ["P", "4e", 0.244, 0.7408, 0.462], ["P", "4e", 0.487, 0.6349, 0.746], ["S", "4e", 0.064, 0.6675, 0.665], ["S", "4e", 0.071, 0.628, 0.067], ["S", "4e", 0.091, 0.607, 0.253], ["S", "4e", 0.103, 0.668, 0.876], ["S", "4e", 0.115, 0.609, 0.474], ["S", "4e", 0.247, 0.1703, 0.387], ["S", "4e", 0.286, 0.123, 0.722], ["S", "4e", 0.358, 0.684, 0.399], ["S", "4e", 0.381, 0.56, 0.64], ["S", "4e", 0.383, 0.679, 0.062], ["S", "4e", 0.395, 0.703, 0.233], ["S", "4e", 0.411, 0.582, 0.832]]}}, "measured": ["Measured at an unlisted temperature: a = 9.733 Å, b = 12.061 Å, c = 19.311 Å and β = 112.65° (Coste et al., Journal of Solid State Chemistry 162, 195, 2001; COD 1525826). The relaxed volume is 2.2% smaller. In the measured cell, the relaxed fractional coordinates put the farthest atom 0.47 Å from its measured place. One Cr atom's nearest P in the measured crystal lies at 2.85 Å, and in the relaxed one those two lie 3.11 Å apart. Either the calculation or the measurement may be at fault, since published coordinates are often much less sure than the cell."], "notes_on_the_results": {"notes": ["Relaxed K₃Cr₂P₃S₁₂: space group P2_1/c, 80 atoms in the primitive cell, 25.58 Å³ per atom, 2.27 g/cm³", "Neighbours: K1 has 9 S at 3.15 to 3.76 Å. K2 has 6 S at 3.16 to 3.44 Å [1 more S at 4.02 Å]. K3 has 7 S (6 at 3.10 to 3.45 and 1 at 3.88 Å) [2 more S at 4.15 to 4.18 Å]. Cr1 and Cr2 have 6 S at 2.39 to 2.50 Å [CrS₆ octahedron, angles 81 to 104°]. P1, P2 and P3 have 4 S at 2.00 to 2.16 Å. S1 has 1 P at 2.16 Å, 2 Cr at 2.49 and 2.50 Å and 2 K at 3.33 and 3.67 Å. S2, S3, S9 and S12 have 1 P at 2.07 to 2.09 Å, 1 Cr at 2.42 to 2.43 Å (P–S–Cr 88 to 91°) and 2 K at 3.18 to 3.45 Å. S4 has 1 P at 2.06 Å, 1 Cr at 2.43 Å (P–S–Cr 86°) and 1 K at 3.71 Å. S5 has 1 P at 2.09 Å, 1 Cr at 2.47 Å (P–S–Cr 86°) and 2 K at 3.46 and 3.88 Å. S6 has 1 P at 2.00 Å and 3 K (1 at 3.10, 1 at 3.16 and 1 at 3.60 Å). S7 has 1 P at 2.00 Å and 3 K (1 at 3.15, 1 at 3.20 and 1 at 3.29 Å). S8 and S10 have 1 P at 2.06 to 2.08 Å, 1 Cr at 2.39 to 2.43 Å (P–S–Cr 86 to 88°) and 1 K at 3.14 to 3.19 Å. S11 has 1 P at 2.15 Å, 2 Cr at 2.46 and 2.47 Å and 1 K at 3.76 Å. The shortest Cr–Cr distance is 3.56 Å and K–P 3.74 Å.", "DFT ends in this structure both from the starting structure and from a learned potential's guess.", "Formation energy: −0.729 eV per atom, from bcc K (space group Im-3m), antiferromagnetic bcc Cr (space group Im-3m), black P (space group Cmce; measured enthalpies usually start from red P or else from white P, which lies higher) and orthorhombic S₈ (space group Fddd).", "Magnetism: antiferromagnetic, with no net moment. Spins are opposed in all of the Cr1–Cr2 pairs at 3.56 Å. The spins form (001) layers 1.3 to 3.6 Å apart, two up and two down. The moments within atomic spheres, whose radii are about 0.4 of each atom's shortest bond and so grow with it, are Cr1 ±2.56, Cr2 ±2.55 μB. A doubled cell would be over our limit of 80 atoms, so spins that are one cell apart were parallel in every start.", "This is the lowest state found from seven collinear starts. On the structure relaxed from parallel spins, rougher runs with fewer k-points give the states these energies in meV per Cr, by the share of pairs that are opposed: none of Cr1–Cr2 at 3.62 Å, all at 6.19 Å and all of Cr2–Cr2 at 6.86 Å, −6.3; none of Cr1–Cr2 at 3.62 Å, all at 6.19 Å and none of Cr2–Cr2 at 6.86 Å, −6.2; this order (all of Cr1–Cr2 at 3.62 Å, all at 6.19 Å and all of Cr2–Cr2 at 6.86 Å), −4.3; parallel, 0. With each relaxed and with the full k-points, this state lies 7.6 meV per Cr below parallel spins. The order that is lowest in the list ends 1.2 meV per Cr above this one. The list leaves out further states, from −4.0 up.", "Band gap (rVV10): 1.64 eV, direct, at the zone-boundary point k = (0.5, 0.5, 0). The valence bands are as high at the zone-boundary point k = (0.5, 0, 0), to within 0.01 eV. Here k is in the reciprocal axes of the conventional cell."]}, "run_times": {"this_calculation": ["The learned potential PET-OMat, first guess at the structure, which DFT may not use (80 atoms): 22 s on 4 vCPUs (AMD EPYC).", "VASP, rVV10 single point, 39 runs (80 atoms): from 8.3 min (4 k-points, light settings) to 2.1 h (12 k-points, spin-polarised) on 32 vCPUs, summing to 25 h.", "The learned potential PET-OMat, finite-difference Hessian to precondition DFT's relaxation, 17 runs (80 atoms): 20 to 39 s each on 4 vCPUs, summing to 8.9 min.", "VASP, rVV10 relaxation, 13 runs (80 atoms): from 31 min (4 k-points, 3 steps) to 8.9 h (2 k-points, spin-polarised, 22 steps) on 32 vCPUs, summing to 63 h.", "VASP, 3 runs: 86 min to 3.6 h each on 32 vCPUs (AMD EPYC), summing to 6.6 h.", "VASP, rVV10 relaxation, unfinished, 2 runs (80 atoms, 6 k-points, spin-polarised): 10 h each on 32 vCPUs (AMD EPYC).", "VASP, rVV10 single point with band energies (80 atoms, 12 k-points, bands at 99 k-points, spin-polarised): 9.9 h on 32 vCPUs (AMD EPYC).", "Together these used 3964 vCPU-hours."]}}